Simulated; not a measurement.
{"formula": "Tl2Zr(PO4)2", "space_group": "P-3", "property": "Bader charges", "method": {"name": "r²SCAN, with Bader's analysis of the density", "program": "our DFT code", "known_error": "In our tests on over 100 crystals, our DFT code's and VASP's mean charges of an element differed by 0.01 e in the median, and by about 0.3 e at most, in perchlorates, where our DFT code's match a calculation with all the electrons."}, "notes": ["A Bader charge is not an oxidation state: in a salt it's usually smaller, and in an alloy it also counts how the atoms share the space.", "Our own script averages the atoms' charges, and gives any maximum of the density on a bond between two like atoms of a non-metal or metalloid to those atoms.", "The values leave out spin–orbit coupling.", "The remaining notes are on the crystal's structure and ground state.", "The gap in r²SCAN is typically 20 to 30% too narrow, by our tests.", "With spin–orbit coupling a gap in r²SCAN is usually too narrow, so it needn't be nearer the real one than the gap without."], "values": {"mean_charges_e": {"Tl": 0.84, "Zr": 2.82, "P": 3.88, "O": -1.53}, "mean_basin_volumes_Å3": {"Tl": 31.4, "Zr": 10.0, "P": 2.7, "O": 16.4}}, "structure": {"cell": {"a": 5.23, "c": 9.323}, "sites": [["Tl", "2d", "1/3", "2/3", 0.3549], ["Zr", "1a", 0, 0, 0], ["P", "2d", "1/3", "2/3", 0.8133], ["O", "2d", "1/3", "2/3", 0.6503], ["O", "6g", 0.097, 0.3613, 0.8702]], "relaxed_in": "r²SCAN", "starting_structure": "a calculated one, made by putting other elements into a structure from the Materials Project or the Crystallography Open Database and relaxing it with the learned potential PET-OMat"}, "ground_state": {"method": "r²SCAN", "program": "our DFT code", "energy_above_hull_meV_per_atom": 16, "magnetic_order": "none"}, "notes_on_the_results": {"notes": ["The basins leave out 5% of the cell, where the density is under 0.001 electrons per bohr³."]}, "run_times": {"this_property": ["Our DFT code, r²SCAN single point with Bader charges (13 atoms, 196 k-points): 46 s on 4 vCPUs (Intel Xeon)."]}}